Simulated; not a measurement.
{"formula": "Rb2Cr2O7", "space_group": "P2_1/c", "property": "band gap", "method": {"name": "HSE06, without phonons or spin–orbit coupling, but for the values that name the coupling", "program": "dft", "known_error": "We have no test on chromates, and in our tests on 35 oxides of other early transition metals with wide gaps, HSE06 lay 1.0 eV above the measured edge of absorption on average."}, "notes": ["The chromate ion also absorbs light below this gap, by an excitation within the ion, so the gap is no edge of absorption.", "Coordinates of k are in the reciprocal axes of the conventional cell."], "values": {"band_gap_eV": 4.35, "gap_type": "direct", "valence_top_at": "zone-boundary point k = (0, 0.5, 0)", "conduction_bottom_at": "zone-boundary point k = (0, 0.5, 0)", "least_direct_gap_eV": 4.35, "band_gap_with_spin_orbit_eV": 4.35}, "structure": {"cell": {"a": 7.678, "b": 7.616, "c": 15.233, "beta": 116.19}, "sites": [["Rb", "4e", 0.0157, 0.1178, 0.1574], ["Rb", "4e", 0.4393, 0.7278, 0.6376], ["Cr", "4e", 0.1003, 0.1636, 0.4186], ["Cr", "4e", 0.4928, 0.2128, 0.6089], ["O", "4e", 0.0203, 0.7088, 0.5438], ["O", "4e", 0.0326, 0.5036, 0.143], ["O", "4e", 0.1713, 0.2234, 0.8508], ["O", "4e", 0.3083, 0.0816, 0.5205], ["O", "4e", 0.3608, 0.5847, 0.807], ["O", "4e", 0.3953, 0.1521, 0.1557], ["O", "4e", 0.3952, 0.6799, 0.4414]], "relaxed_in": "r²SCAN", "starting_structure": "a measured one from the Crystallography Open Database"}, "ground_state": {"method": "r²SCAN", "program": "dft", "energy_above_hull_meV_per_atom": 0, "band_gap_eV": 3.13, "magnetic_order": "none"}, "notes_on_the_results": {"notes": ["The conduction bands are as low at a point near k = (0, 0.32, 0), to within 0.01 eV.", "Spin–orbit coupling doesn't change the gap in r²SCAN on this structure, and so is taken not to change HSE06's."]}, "run_times": {"this_property": ["HSE06 single point with band energies (44 atoms, 8 k-points, bands at 6 k-points): 53 s on 32 vCPUs (Intel Xeon).", "r²SCAN+SOC single point with band energies (44 atoms, 12 k-points, with a search for the band edges over many further k-points): 41 s on 16 vCPUs (Intel Xeon).", "Together these used 39 vCPU-minutes.", "Of these, the runs added for a study of the band edges with spin–orbit coupling (methods run: r²SCAN+SOC) used 11 vCPU-minutes.", "A calculation may also rest on runs that weren't added for it."]}}